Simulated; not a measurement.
{"formula": "Ti4ZnSn", "space_group": "Pmmn", "property": "plasma frequency and Fermi velocity", "method": {"name": "r²SCAN", "program": "The DFT code and BoltzTraP2 26.3.1", "known_error": "In our tests on 28 metals, its plasma frequencies missed the measured ones by 13% in the median and were mostly too high, most of all in the magnets Fe and FeSn, at 1.7 and 2.6 times the measured."}, "notes": ["BoltzTraP2 interpolated the bands from 1170 irreducible k-points. The sums over the Fermi surface are at 300 K, without spin–orbit coupling. The plasma frequency is Drude's, unscreened. All electrons are taken to have one mean free path λ, which isn't calculated. Correlations that make electrons heavier are left out.", "These are the figures of the magnetic order that is given, and can change much with that order."], "caution": "The crystal's structure or ground state is in some doubt; see the notes after the results.", "values": {"plasma_frequency_eV": 1.54, "rms_fermi_velocity_1e5_m_per_s": 2.03, "resistivity_times_mean_free_path_1e-16_ohm_m2": 44.3, "lowest_plasma_frequency_eV": 1.13, "highest_plasma_frequency_eV": 1.8, "resistivity_times_mean_free_path_along_best_axis_1e-16_ohm_m2": 32.5, "resistivity_times_mean_free_path_along_worst_axis_1e-16_ohm_m2": 74.9}, "structure": {"origin_choice": 2, "cell": {"a": 4.654, "b": 5.621, "c": 7.934}, "sites": [["Ti", "2a", 0.25, 0.25, 0.0844], ["Ti", "2a", 0.25, 0.25, 0.4171], ["Ti", "4e", 0.25, 0.5054, 0.7621], ["Zn", "2b", 0.25, 0.75, 0.0648], ["Sn", "2b", 0.25, 0.75, 0.3975]], "relaxed_in": "r²SCAN", "starting_structure": "a calculated one from the Alexandria database"}, "ground_state": {"method": "r²SCAN", "program": "dft", "energy_above_hull_meV_per_atom": 101, "magnetic_order": "antiferromagnetic", "kind_of_order_is_decided_in_this_method": false}, "notes_on_the_results": {"notes": ["The plasma frequency is 1.80 eV along a, 1.62 along b and 1.13 along c, with a root mean square of 1.54. On their own k-mesh, these sums have 0.38 states per eV and atom at the Fermi level.", "The resistivity times λ is 32.5 × 10⁻¹⁶ Ω m² along a, 42.5 along b and 74.9 along c, with a harmonic mean of 44.3.", "The remaining notes are on the crystal's structure and ground state.", "The magnetic order is undecided, since the lowest states are too close to rank with confidence. Only some starts reach its moments, and DFT often gives such a metal moments that the real one lacks, so this one's may not be real."]}, "run_times": {"this_property": ["r²SCAN single point with band energies, 8 runs (12 atoms, 448 k-points, spin-polarised): from 69 s (bands at 72 k-points) to 3.2 min (bands at 585 k-points) on 16 vCPUs (Intel Xeon), summing to 17 min.", "BoltzTraP2, band interpolation and Boltzmann transport, 4 runs (12 atoms): from 4 s (18 bands, 72 irreducible k-points) to 13 s (22 bands, 1,170 irreducible k-points) on 4 vCPUs (AMD EPYC), summing to 27 s.", "Together these used 4.7 vCPU-hours."]}}